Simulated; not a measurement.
{"material": "amorphous Hf₆₅Al₂₂Si₁₃ oxide", "family": "amorphous high-κ oxides", "design": {"base": "Hf", "second": "Si", "second_percent": 13, "third": "Al", "third_percent": 22, "fourth": null, "fourth_percent": 0, "nitrogen": 0}, "nominal_atomic_percent": {"Al": 7.61, "Hf": 22.49, "O": 65.4, "Si": 4.5}, "method": "One cell of this glass, which learned potentials quenched from the melt and DFT then relaxed. One cell's values scatter about the glass's. Springs kept the hot anions from pairing. So fast a quench leaves more disorder than a real glass has, and the composition may really crystallise or unmix. VASP then calculated the cells in r²SCAN+rVV10 at one k-point, without spin. A cell counts as relaxed if no force is over 0.15 eV/Å. A learned potential proposes how the ions follow a strain or a field, and directions in which it slides are pinned. That can leave one cell's modulus a fifth too high. The moduli are Voigt's averages, an upper bound. Neighbours are counted within 1.32 times the cation's usual distance to its three nearest anions, and their means are over the cations. The mean bond length averages each kind of bond's median. The formation energy is from the elements' crystals and molecules, whose runs had their own cutoff and k-meshes, with no correction. The electrons' responses are plain r²SCAN's. The spectrum is of independent electrons on a finer mesh, with the empty bands raised by HSE06's shift. Tauc's line is fitted where α is 30,000 to 200,000 per cm, and no gap is given where it ends well below the cells' lowest transitions. The index is at 633 nm, from ε∞ in a finite field, with that spectrum's dispersion.", "check_against_measurements": {"summary": "Against measurements on dense films and bulk glasses of oxides and oxynitrides, this method's mean error, and its root-mean-square error in a change, were: density 1% low and 5% (45 cases); Young's modulus 18% low and 21% (29 cases); index 1% high and 3% (34 cases); dielectric constant κ 3% low and 37% (76 cases); Tauc gap 13% low and 23% (31 cases, and 1 with no value). Over amorphous materials of all sorts, they were 1% high and 2% for 50 bond lengths, and 1% high and 13% for 53 coordination numbers. No formation energy or thermal conductivity was compared.", "properties": {"density": {"bar": "met", "least_change_taken_as_resolved": "12%"}, "Young's modulus": {"bar": "missed, with an error in a change of 21% (23% among films), against a bar of 11% and 64% for predicting no change", "least_change_taken_as_resolved": "26%"}, "refractive index": {"bar": "missed, with an error in a change of 4.1% among films, against a bar of 3.5% and 19% for predicting no change", "least_change_taken_as_resolved": "7%"}, "dielectric constant κ": {"bar": "missed, with an error in a change of 37% (45% among films), against a bar of 15% and 90% for predicting no change", "least_change_taken_as_resolved": "57%"}, "Tauc gap": {"bar": "missed, with an error in a change of 23%, against a bar of 9% and 39% for predicting no change", "least_change_taken_as_resolved": "26%"}, "mean bond length": {"bar": "missed, with an error in a change of 2.7% among films, against a bar of 2% and 22% for predicting no change", "least_change_taken_as_resolved": "4%"}, "mean coordination number": {"bar": "missed, with an error in a change of 13% (15% among films), against a bar of 10% and 69% for predicting no change", "least_change_taken_as_resolved": "17%"}}}, "atoms_in_the_cell": {"Al": 8, "Hf": 23, "O": 66, "Si": 4}, "density_g_per_cm3": 7.494, "youngs_modulus_gpa": 139.189, "mean_coordination": 5.8, "mean_bond_length_angstrom": 2.014, "formation_energy_ev_per_atom": -3.503, "static_dielectric_constant": 14.832, "refractive_index": 1.952, "tauc_gap_ev": 5.647, "bulk_modulus_gpa": 113.558, "shear_modulus_gpa": 53.711, "electronic_dielectric_constant": 3.715, "hse06_gap_between_levels_at_gamma_ev": 5.418, "failures": [], "structure_from_the_learned_potential": {"cubic_cell_side_angstrom": 10.703, "positions_angstrom": {"Al": [[1.38, 3.244, 3.776], [10.306, 7.529, 1.027], [2.025, 1.902, 1.184], [7.727, 8.584, 1.859], [6.653, 5.774, 1.478], [8.736, 6.4, 4.0], [1.394, 8.255, 6.169], [9.908, 8.868, 3.861]], "Hf": [[4.939, 8.536, 3.303], [10.173, 0.991, 3.656], [0.09, 9.408, 8.894], [9.801, 4.367, 5.876], [2.307, 9.134, 1.381], [6.178, 5.118, 4.398], [6.608, 0.377, 4.469], [3.224, 0.192, 4.707], [6.801, 0.266, 8.577], [3.361, 5.247, 1.41], [8.507, 9.148, 6.448], [0.66, 1.232, 7.045], [0.007, 4.029, 0.896], [6.344, 3.443, 9.877], [6.032, 6.554, 7.756], [5.145, 8.443, 10.37], [2.572, 3.73, 9.068], [3.293, 5.037, 6.08], [8.861, 5.582, 9.237], [3.317, 9.653, 7.95], [1.467, 6.432, 3.807], [4.642, 2.775, 3.058], [2.482, 6.951, 9.44]], "O": [[7.171, 0.019, 6.591], [7.622, 5.636, 2.908], [9.038, 3.36, 1.758], [6.838, 9.5, 3.046], [7.855, 1.927, 9.298], [9.149, 7.723, 2.621], [2.609, 5.459, 8.031], [5.731, 6.982, 4.114], [2.121, 0.247, 0.898], [10.483, 2.827, 4.655], [3.104, 8.902, 10.01], [8.025, 5.095, 5.354], [3.36, 3.028, 1.552], [2.941, 9.457, 3.352], [9.542, 2.516, 7.166], [1.695, 4.495, 5.0], [4.413, 3.834, 9.906], [7.098, 4.842, 8.368], [4.308, 4.253, 4.393], [2.711, 9.398, 6.071], [9.699, 3.634, 9.681], [0.789, 8.267, 10.483], [10.519, 9.372, 6.884], [1.02, 7.519, 2.081], [0.61, 8.138, 4.611], [1.467, 2.825, 7.655], [5.613, 1.966, 5.554], [8.917, 8.659, 0.469], [6.583, 2.453, 0.993], [4.354, 7.569, 8.36], [10.28, 5.636, 4.279], [3.692, 0.801, 6.819], [5.244, 4.84, 2.017], [8.788, 7.846, 4.997], [6.909, 9.661, 10.328], [6.957, 7.343, 9.533], [10.239, 0.912, 8.909], [8.164, 1.275, 3.013], [5.272, 5.561, 6.258], [9.934, 5.87, 0.407], [5.016, 0.856, 3.253], [5.102, 9.779, 4.938], [5.065, 10.066, 8.817], [4.384, 9.092, 1.388], [3.297, 6.647, 2.819], [7.315, 4.965, 0.092], [6.708, 3.224, 3.436], [5.665, 1.966, 8.269], [4.066, 6.62, 0.07], [8.555, 9.734, 8.595], [1.583, 8.094, 7.981], [2.425, 6.821, 5.627], [6.406, 7.525, 1.343], [1.048, 0.609, 5.144], [9.944, 5.316, 7.588], [1.886, 5.251, 10.489], [1.346, 2.806, 10.54], [0.711, 2.207, 2.357], [8.983, 10.326, 4.75], [7.041, 7.915, 6.937], [10.626, 10.047, 2.704], [2.838, 2.124, 3.991], [9.355, 7.588, 9.002], [3.876, 3.385, 7.201], [1.657, 10.679, 8.384], [1.403, 4.665, 2.409]], "Si": [[7.66, 2.638, 2.214], [4.747, 2.058, 6.912], [9.368, 2.286, 8.798], [8.097, 8.541, 9.717]]}}, "structure_relaxed_by_dft": {"cubic_cell_side_angstrom": 10.675, "positions_angstrom": {"Al": [[1.376, 3.233, 3.77], [10.273, 7.515, 1.039], [2.023, 1.901, 1.164], [7.697, 8.565, 1.854], [6.639, 5.75, 1.482], [8.718, 6.37, 3.995], [1.379, 8.243, 6.157], [9.882, 8.845, 3.851]], "Hf": [[4.904, 8.475, 3.295], [10.15, 0.98, 3.607], [0.087, 9.412, 8.887], [9.848, 4.362, 5.857], [2.282, 9.111, 1.386], [6.185, 5.081, 4.413], [6.583, 0.358, 4.461], [3.209, 0.185, 4.691], [6.786, 0.269, 8.56], [3.357, 5.233, 1.395], [8.494, 9.124, 6.431], [0.634, 1.213, 6.995], [0.019, 4.03, 0.884], [6.317, 3.438, 9.843], [6.003, 6.54, 7.754], [5.119, 8.432, 10.347], [2.552, 3.72, 9.026], [3.29, 5.026, 6.067], [8.833, 5.58, 9.223], [3.312, 9.63, 7.932], [1.484, 6.423, 3.802], [4.628, 2.765, 3.044], [2.455, 6.932, 9.414]], "O": [[7.142, 0.015, 6.571], [7.609, 5.604, 2.906], [9.019, 3.351, 1.75], [6.815, 9.47, 3.045], [7.833, 1.932, 9.28], [9.122, 7.702, 2.616], [2.594, 5.453, 8.01], [5.753, 6.952, 4.118], [2.128, 0.253, 0.879], [10.457, 2.781, 4.651], [3.08, 8.88, 9.98], [8.048, 5.066, 5.351], [3.352, 3.02, 1.532], [2.918, 9.423, 3.345], [9.511, 2.503, 7.151], [1.652, 4.47, 5.029], [4.386, 3.853, 9.878], [7.071, 4.825, 8.349], [4.277, 4.263, 4.367], [2.702, 9.371, 6.058], [9.683, 3.636, 9.662], [0.77, 8.277, 10.477], [10.5, 9.386, 6.859], [1.024, 7.471, 2.073], [0.613, 8.118, 4.595], [1.452, 2.812, 7.603], [5.604, 1.988, 5.531], [8.889, 8.632, 0.47], [6.55, 2.447, 0.986], [4.329, 7.558, 8.33], [10.272, 5.619, 4.233], [3.697, 0.792, 6.793], [5.231, 4.817, 2.002], [8.781, 7.813, 4.996], [6.895, 9.643, 10.314], [6.938, 7.318, 9.517], [10.214, 0.911, 8.915], [8.136, 1.256, 2.991], [5.265, 5.532, 6.253], [9.901, 5.868, 0.408], [4.991, 0.844, 3.256], [5.077, 9.734, 4.927], [5.051, 10.044, 8.814], [4.362, 9.073, 1.388], [3.331, 6.669, 2.805], [7.302, 4.952, 0.093], [6.691, 3.207, 3.43], [5.643, 1.96, 8.257], [4.049, 6.608, 0.057], [8.536, 9.72, 8.571], [1.55, 8.077, 7.966], [2.429, 6.81, 5.62], [6.377, 7.499, 1.35], [1.051, 0.581, 5.096], [9.935, 5.309, 7.577], [1.861, 5.236, 10.471], [1.342, 2.797, 10.493], [0.707, 2.212, 2.331], [8.979, 10.299, 4.735], [7.024, 7.898, 6.943], [10.617, 9.997, 2.661], [2.825, 2.124, 3.971], [9.334, 7.58, 8.965], [3.854, 3.378, 7.194], [1.649, 10.665, 8.346], [1.432, 4.652, 2.423]], "Si": [[7.641, 2.625, 2.2], [4.736, 2.059, 6.89], [9.347, 2.285, 8.787], [8.074, 8.524, 9.692]]}}, "run_times": ["melt and quench on the learned potential PET-MAD-S 1.6 (with VASP's single points, to correct its pressure), 6 runs (96 to 101 atoms): 6,664 to 7,515 s each on 4 vCPUs (AMD EPYC).", "r²SCAN+rVV10 relaxation in VASP, 6 runs (96 to 101 atoms): 262 to 492 s each on 16 vCPUs (AMD EPYC, Intel Xeon).", "r²SCAN response to a field in VASP, 4 runs (96 to 101 atoms): 892 to 3,286 s each on 16 vCPUs (AMD EPYC, Intel Xeon).", "r²SCAN+rVV10 force constants in VASP, 4 runs (96 to 101 atoms): 435 to 1,059 s each on 16 vCPUs (AMD EPYC, Intel Xeon).", "r²SCAN+rVV10 elastic constants in VASP, 6 runs (96 to 101 atoms): 597 to 1,637 s each on 16 vCPUs (AMD EPYC, Intel Xeon).", "HSE06 levels in VASP, 4 runs (96 to 101 atoms): 160 to 528 s each on 16 vCPUs (AMD EPYC, Intel Xeon).", "r²SCAN optical spectrum in VASP, 4 runs (96 to 101 atoms): 450 to 981 s each on 16 vCPUs (AMD EPYC, Intel Xeon)."]}